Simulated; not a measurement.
{"formula": "Rb4IrO4", "space_group": "C2/m", "property": "Mössbauer parameters", "of": {"nucleus": "193Ir"}, "method": {"name": "r²SCAN", "program": "our DFT code", "known_error": "These runs use our DFT code's usual PAW data, as the ground state did."}, "notes": ["The hyperfine field rests on the calculated magnetic order, leaves out its orbital and dipolar parts, which can be as large, and isn't given as a value. It has hardly been tested at this nucleus, and may be several times off.", "Spin–orbit coupling is left out, which can move the gradients at and beside Ir. In our tests it moved some heavy elements' by next to nothing, and Bi's in Bi₂Se₃ by over half.", "The gradients are those of the magnetic state, whose order, uneven filling of the orbitals or slight distortion can give a site a gradient or an asymmetry that the structure's symmetry forbids.", "The gradient at Ir depends on how its open d shell is filled, which spin–orbit coupling, left out here, can change. In our tests on four salts of Fe with nearly degenerate d orbitals, the splittings were mostly 1.6 to 3 times too large.", "The remaining notes are on the crystal's structure and ground state.", "The magnetic orders were compared without spin–orbit coupling, which is strong on Ir, and can change which is lowest.", "r²SCAN can choose the wrong magnetic order, or give one to a crystal that really has none."], "caution": "The crystal's structure or ground state is in some doubt; see the notes after the results.", "structure": {"cell": {"a": 9.687, "b": 6.519, "c": 6.38, "beta": 106.66}, "sites": [["Rb", "4i", 0.1904, 0, 0.5906], ["Rb", "4i", 0.3792, 0, 0.1456], ["Ir", "2a", 0, 0, 0], ["O", "8j", 0.1072, 0.2074, 0.1919]], "relaxed_in": "r²SCAN", "starting_structure": "a calculated one, made by putting other elements into a structure from the Materials Project or the Crystallography Open Database and relaxing it with the learned potential PET-OMat"}, "values": {"sites": {"Ir": {"isomer_shift_mm_per_s": 1.83, "quadrupole_splitting_mm_per_s": 8.35, "Vzz_1e21_V_per_m2": 54.1, "asymmetry": 0.01, "Vzz_axis": "at 90° to its shortest bond (to O)", "contact_hyperfine_field_T": null}}}, "ground_state": {"method": "r²SCAN", "program": "our DFT code", "energy_above_hull_meV_per_atom": 0, "magnetic_order": "antiferromagnetic"}, "notes_on_the_results": {"notes": ["The parameters are for atoms at rest. Velocities are for the γ ray of 73 keV. The splitting has the sign of eQVzz, for the ground level's tabulated quadrupole moment Q of +751 mb (Stone, IAEA, INDC(NDS)-0833, 2021).", "At Ir the calculation gives a contact hyperfine field of size 80.7 T.", "By Löwdin's projections in our DFT code, Ir's d orbitals hold 7.01 electrons, and dxy + dx²−y² − (dxz + dyz)/2 − dz² is −0.76, with z along the axis of Vzz. These counts move charge from anions to cations, so they compare only between sites with like neighbours, and to about 0.03 electron. A positive imbalance makes Vzz more positive, but uneven p orbitals, which aren't counted, often outweigh it.", "The isomer shift is against Ir metal, from the density at the nucleus by a straight line that is fitted to the measured shifts of 7 sites. So few sites make the known error itself unsure, and five of them are complex ions, which we calculated in salts of our own choice.", "The remaining notes are on the crystal's structure and ground state.", "An estimate puts this formula's other structure higher. It rests on a stored DFT result in ABINIT's r²SCAN, shifted by a fit to the scale of our DFT code's r²SCAN. Only the shift depends on a structure that a learned potential relaxed.", "Without a U, the gap in r²SCAN of a compound with moments on an open d shell can be several times too narrow."]}, "run_times": {"this_property": ["Our DFT code, r²SCAN single point with electric field gradients (18 atoms, 120 k-points, spin-polarised): 25 s on 16 vCPUs (Intel Xeon).", "Our DFT code, r²SCAN single point (18 atoms, 120 k-points, spin-polarised): 33 s on 16 vCPUs (AMD EPYC).", "Together these used 15 vCPU-minutes."]}}